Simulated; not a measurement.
{"series": "Exchange of hydroxide, oxide or water for C₆H₆O, to give M(IV) with 1 × phenolate, at a net charge of −1", "what_changes": "the element M", "about": "These values are gathered from the members' own records, and the series may have further members that aren't given here. A pair of members is compared in the methods that have both. The methods disagree on it if two put it in opposite orders, each by more than any stated margin, and it's otherwise too close to tell if one is within that margin. Signs are counted likewise. A percentage is null where the mean size is within the margin. Agreement between methods doesn't show that they're right.", "quantities": [{"quantity": "log₁₀ K of exchange, with 12 outer waters", "methods_and_checks": ["Single points in def2-TZVPD and SMD water, with any CCSD(T) in a local approximation (DLPNO) and near its basis limit, on B3LYP-D4's structures and vibrations of the lowest forms that a learned potential proposed, at 25 °C. Any CCSD(T) has ωB97M-V's outer waters. All methods share their arrangements, which scatter by about 6 kJ/mol a solute, so small differences between members may be chance. We found too few measured constants of this sort to check it. As a rough guide, this is the check of our binding constants. Against 553 binding constants that were measured, or follow from measured constants, ωB97M-V's values with 12 outer waters were 2.5 powers of ten off on average (50% of their mean size), with a mean error of +1.8."], "members": [{"member": "Si", "note": "[SiO(OH)₃]⁻ + C₆H₆O ⇌ [SiO(C₆H₅O)(OH)₂]⁻ + H₂O.", "ωB97M-V": -1.6, "PBE0-D3(BJ)": -1.7, "r²SCAN-D4": -1.7, "CCSD(T)": -1.3}, {"member": "Ge", "note": "[Ge(OH)₅]⁻ + C₆H₆O ⇌ [Ge(C₆H₅O)(OH)₄]⁻ + H₂O.", "ωB97M-V": 1.0, "PBE0-D3(BJ)": 0.5, "r²SCAN-D4": 0.3, "CCSD(T)": 1.2}], "agreement": {"margin": 0.5, "all methods": {"on_each_member's_sign": {"agree": 1, "disagree": 0, "too_close_to_tell": 1}, "on_each_pair's_order": {"agree": 1, "disagree": 0}}, "PBE0-D3(BJ) against ωB97M-V": {"on_each_member's_sign": {"agree": 1, "disagree": 0, "too_close_to_tell": 1}, "on_each_pair's_order": {"agree": 1, "disagree": 0}, "mean_difference": -0.3, "mean_absolute_difference_as_percent_of_the_mean_size": 23.1, "mean_absolute_difference_in_changes_between_members_as_percent_of_their_mean_size": 15.4}, "r²SCAN-D4 against ωB97M-V": {"on_each_member's_sign": {"agree": 1, "disagree": 0, "too_close_to_tell": 1}, "on_each_pair's_order": {"agree": 1, "disagree": 0}, "mean_difference": -0.4, "mean_absolute_difference_as_percent_of_the_mean_size": 30.8, "mean_absolute_difference_in_changes_between_members_as_percent_of_their_mean_size": 23.1}, "CCSD(T) against ωB97M-V": {"on_each_member's_sign": {"agree": 2, "disagree": 0}, "on_each_pair's_order": {"agree": 1, "disagree": 0}, "mean_difference": 0.25, "mean_absolute_difference_as_percent_of_the_mean_size": 19.2, "mean_absolute_difference_in_changes_between_members_as_percent_of_their_mean_size": 3.8}}}, {"quantity": "log₁₀ K of exchange, with no outer waters", "methods_and_checks": ["Single points in def2-TZVPD and SMD water, with any CCSD(T) in a local approximation (DLPNO) and near its basis limit, on B3LYP-D4's structures and vibrations of the lowest forms that a learned potential proposed, at 25 °C. Each species' form was chosen by ωB97M-V, allowing for outer waters, and so needn't be its lowest without them, or in another method. We found too few measured constants of this sort to check it. As a rough guide, this is the check of our binding constants. Against 553 binding constants that were measured, or follow from measured constants, ωB97M-V's values with no outer waters were 9.3 powers of ten off on average (185% of their mean size), with a mean error of +9.3."], "members": [{"member": "Si", "note": "[SiO(OH)₃]⁻ + C₆H₆O ⇌ [SiO(C₆H₅O)(OH)₂]⁻ + H₂O.", "ωB97M-V": -2.7, "PBE0-D3(BJ)": -2.8, "r²SCAN-D4": -2.8, "LC-ωPBE-D3(BJ)": -2.6, "CCSD(T)": -2.5}, {"member": "Ge", "note": "[Ge(OH)₅]⁻ + C₆H₆O ⇌ [Ge(C₆H₅O)(OH)₄]⁻ + H₂O.", "ωB97M-V": 0.0, "PBE0-D3(BJ)": 0.0, "r²SCAN-D4": 0.2, "LC-ωPBE-D3(BJ)": 0.1, "CCSD(T)": 0.2}], "agreement": {"margin": 0.5, "all methods": {"on_each_member's_sign": {"agree": 1, "disagree": 0, "too_close_to_tell": 1}, "on_each_pair's_order": {"agree": 1, "disagree": 0}}, "PBE0-D3(BJ) against ωB97M-V": {"on_each_member's_sign": {"agree": 1, "disagree": 0, "too_close_to_tell": 1}, "on_each_pair's_order": {"agree": 1, "disagree": 0}, "mean_difference": -0.05, "mean_absolute_difference_as_percent_of_the_mean_size": 3.7, "mean_absolute_difference_in_changes_between_members_as_percent_of_their_mean_size": 3.7}, "r²SCAN-D4 against ωB97M-V": {"on_each_member's_sign": {"agree": 1, "disagree": 0, "too_close_to_tell": 1}, "on_each_pair's_order": {"agree": 1, "disagree": 0}, "mean_difference": 0.05, "mean_absolute_difference_as_percent_of_the_mean_size": 11.1, "mean_absolute_difference_in_changes_between_members_as_percent_of_their_mean_size": 11.1}, "LC-ωPBE-D3(BJ) against ωB97M-V": {"on_each_member's_sign": {"agree": 1, "disagree": 0, "too_close_to_tell": 1}, "on_each_pair's_order": {"agree": 1, "disagree": 0}, "mean_difference": 0.1, "mean_absolute_difference_as_percent_of_the_mean_size": 7.4, "mean_absolute_difference_in_changes_between_members_as_percent_of_their_mean_size": 0.0}, "CCSD(T) against ωB97M-V": {"on_each_member's_sign": {"agree": 1, "disagree": 0, "too_close_to_tell": 1}, "on_each_pair's_order": {"agree": 1, "disagree": 0}, "mean_difference": 0.2, "mean_absolute_difference_as_percent_of_the_mean_size": 14.8, "mean_absolute_difference_in_changes_between_members_as_percent_of_their_mean_size": 0.0}}}, {"quantity": "the product's shortest bond from the centre to that ligand, in Å", "methods_and_checks": ["B3LYP-D4 in C-PCM water, with no outer waters. Each species' form was chosen by ωB97M-V, allowing for outer waters, and so needn't be its lowest without them, or in another method."], "members": [{"member": "Si", "note": "In [SiO(C₆H₅O)(OH)₂]⁻.", "B3LYP-D4": 1.691}, {"member": "Ge", "note": "In [Ge(C₆H₅O)(OH)₄]⁻.", "B3LYP-D4": 1.945}]}]}